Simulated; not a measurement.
{"formula": "Ni2RuZnC", "space_group": "P4/mmm", "property": "relaxed structure and formation energy", "method": {"name": "r²SCAN", "program": "dft", "known_error": "On alloys and other crystals with few anions or none in our tests, it missed measured formation enthalpies by 0.05 eV per atom and volumes by 1.5% on average. Its competing phases and elements may have used any of our builds. Put on one zero, their energies agreed within 0.13 meV per atom in nine of ten, but about one magnetic run in fifty ended in another state."}, "notes": ["A learned potential took the relaxation's first steps, and DFT finished it. No distortion of lower symmetry was looked for, except any that an order of spins or orbitals brings, so the crystal may be unstable against one.", "The hull is built from a list of measured and predicted phases of these elements, in the same method. Most of those were relaxed by a learned potential and then loosely by DFT, which in a few left the potential's cell as it was.", "In our tests the cohesive energies of 22 transition metals missed by 0.4 eV per atom on average, and a compound carries its elements' errors in proportion.", "The states at the Fermi level are averaged over about 0.1 eV.", "Our list of phases has no other structure of this formula, so none was compared."], "structure": {"cell": {"a": 3.757, "c": 3.952}, "sites": [["Ni", "2e", 0, 0.5, 0.5], ["Ru", "1a", 0, 0, 0], ["Zn", "1c", 0.5, 0.5, 0], ["C", "1b", 0, 0, 0.5]], "relaxed_in": "r²SCAN", "before_relaxation": {"source": "a calculated one from the Alexandria database", "space_group": "P4/mmm", "cell": {"a": 3.793, "c": 3.984}, "sites": [["Ni", "2e", 0, 0.5, 0.5], ["Ru", "1a", 0, 0, 0], ["Zn", "1c", 0.5, 0.5, 0], ["C", "1b", 0, 0, 0.5]]}}, "values": {"formation_energy_eV_per_atom": -0.035, "energy_above_hull_meV_per_atom": 93, "cohesive_energy_eV_per_atom": 4.97, "band_gap_eV": 0.0, "states_at_fermi_level_per_eV_per_atom": 0.16, "unenhanced_sommerfeld_coefficient_mJ_per_K2_per_mol_of_atoms": 0.37, "density_g_per_cm3": 8.81, "volume_Å3_per_atom": 11.16, "magnetic_order": "none", "dimensions_of_bonding": 3, "is_polar": false, "nearest_neighbours_Å": {"Ni–C": 1.88, "Ru–C": 1.98, "Ru–Zn": 2.66}, "neighbours": {"Ni": "2 C at 1.88 Å (180° apart), 4 Ni at 2.66 Å, 4 Ru at 2.73 Å and 4 Zn at 2.73 Å", "Ru": "2 C at 1.98 Å (180° apart), 4 Zn at 2.66 Å and 8 Ni at 2.73 Å", "Zn": "4 Ru at 2.66 Å and 8 Ni at 2.73 Å [cuboctahedron]", "C": "4 Ni at 1.88 Å and 2 Ru at 1.98 Å [CNi₄Ru₂ octahedron]"}, "shortest_distances_of_other_pairs_Å": {"Ru–Ru": 3.76, "Zn–Zn": 3.76}, "lowest_mixture_of_other_formulas": [{"formula": "Ni6Zn2C", "space_group": "Fm-3m", "share_of_atoms": 0.45, "formation_energy_eV_per_atom": -0.172, "structure_is_by_analogy": true}, {"formula": "NiZn", "space_group": "P4/mmm", "share_of_atoms": 0.2, "formation_energy_eV_per_atom": -0.254, "structure_is_from": "the Materials Project"}, {"formula": "Ru", "share_of_atoms": 0.2}, {"formula": "C", "share_of_atoms": 0.15}], "energy_above_that_mixture_meV_per_atom": 93}, "notes_on_the_results": {"notes": ["The formation energy is relative to ferromagnetic fcc Ni, hcp Ru, hcp Zn and graphite.", "No lower state came from starting with parallel spins.", "It has no gap, as the valence and conduction bands overlap, by at least 0.46 eV."]}, "run_times": {"relaxation_and_ground_state": ["The learned potential PET-OMat, first guess at the structure, which DFT may not use (5 atoms): 9 s on 4 vCPUs (AMD EPYC).", "r²SCAN single point, 5 runs (5 atoms): from 4 s (588 k-points, light settings) to 7 s (150 k-points, spin-polarised) on 4 vCPUs (AMD EPYC), summing to 28 s.", "r²SCAN relaxation (5 atoms, 640 k-points, 5 steps): 9 s on 4 vCPUs (AMD EPYC).", "r²SCAN single point with band energies, 3 runs (5 atoms, 768 k-points): from 5 s (bands at 7 k-points) to 8 s (bands at 343 k-points) on 4 vCPUs (AMD EPYC), summing to 20 s.", "r²SCAN single point with band energies (5 atoms, 768 k-points, bands at 1,063 k-points): 9 s on 16 vCPUs (AMD EPYC).", "Together these used 6.8 vCPU-minutes."]}}